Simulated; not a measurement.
{"formula": "LiMg2Ag", "space_group": "Fm-3m", "property": "optical response and colour of a metal", "method": {"name": "r²SCAN", "program": "dft", "known_error": "In our tests on 21 metals, its reflectance near 633 nm missed the measured one by 4 percentage points in the median, but by 19 to 28 in copper, TiN and AuAl₂, and in an earlier test by 38 in VN."}, "notes": ["The spectrum is that of independent particles, without local fields or spin–orbit coupling. The free electrons' damping isn't calculated, but taken as 0.1 eV. The transitions between bands are smeared by 0.1 eV, and their lifetimes, which would smooth peaks and dips, are left out.", "A reflectance is a flat surface's at normal incidence, and the colour is that of its mirror reflection in daylight. They and ε are means over polarisations. The film is free-standing and has that mean ε, and the sunlight is AM1.5G. The sphere is far smaller than the wavelength, and a value for a range is a mean over photon energy. The dip is the lowest clear local minimum from 390 to 750 nm, and its place is only rough.", "r²SCAN puts the filled d bands of Ag too high, so any transitions from them begin too low, in a true metal by some tenths of an eV.", "The lowest plasmon is taken as the first energy at which ε₁ rises through zero with an ε₂ under 2, or under 5 if that zero is sharp. The strongest peak of energy loss can lie far higher."], "values": {"unscreened_plasma_energy_of_free_electrons_eV": 7.68, "lowest_plasmon_eV": 2.21, "interband_onset_eV": null, "width_of_clear_window_above_plasmon_eV": 0.0, "reflectance_percent": {"450 nm": 60, "550 nm": 15, "633 nm": 86, "650 nm": 88}, "permittivity_at_633_nm": {"ε1": -8.4, "ε2": 2.1}, "dip_in_reflectance": {"wavelength_nm": 550, "reflectance_percent": 14}, "interband_ε2": {"0.5 eV": 30, "0.75 eV": 22, "1 eV": 7.5, "1.25 eV": 3.9, "1.5 eV": 2.4, "2 eV": 1.2, "3 eV": 13, "5 eV": 1.6}, "plasmonic_quality_−ε1/ε2_at_633_nm": 4.1, "colour_CIELAB": {"L*": 73, "a*": 45, "b*": -13, "C*": 47}, "sunlight_absorbed_by_an_opaque_piece_percent": 21, "daylight_through_a_10_nm_film_percent": 63, "absorption_of_a_small_sphere_in_water_um2_per_um3": {"400 to 700 nm": 23, "700 to 1350 nm": 1.4}, "mean_interband_ε2_from_800_to_2500_nm": 12}, "structure": {"cell": {"a": 6.642}, "sites": [["Li", "4a", 0, 0, 0], ["Mg", "8c", 0.25, 0.25, 0.25], ["Ag", "4b", 0.5, 0.5, 0.5]], "relaxed_in": "r²SCAN", "starting_structure": "a calculated one from the Open Quantum Materials Database"}, "ground_state": {"method": "r²SCAN", "program": "dft", "energy_above_hull_meV_per_atom": 0, "magnetic_order": "none"}, "notes_on_the_results": {"notes": ["With the transitions between bands, the lowest plasmon lies at 2.21 eV, where the mean ε₁ rises through zero and ε₂, with the free electrons' part, is 2.1. With such a loss a zero counts only if its width is under a fifth of its energy, and this one's width is 0.09 eV, which depends on the assumed damping.", "Up to 8 eV, the mean ε₂ of the transitions between bands has a local peak of 21 at 2.7 eV. It is already over 1 at 0.3 eV, the lowest energy that is looked at, so no onset is given. It is over 1 at the plasmon, so no clear window, in which it would stay under 1, opens there.", "Between 0.5 and 5 eV, a small sphere of it in water absorbs with its most prominent peak at 4.92 eV, where its cross-section for each volume is 306 μm² per μm³ and ε is −3.4 + 1.7i. The sphere's plasmon needs ε₁ near −3.5 and a small ε₂."]}, "run_times": {"this_property": ["r²SCAN single point with independent-particle optics (4 atoms, 9×9×9 k-mesh, 45 bands, k·p interpolation between the k-points): 22 s on 4 vCPUs (Intel Xeon)."]}}